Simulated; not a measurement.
{"reaction": "ZnMe2 → ZnMe + Me", "what": "Loss of Me from dimethylzinc as a radical, in the gas", "ligands": {"Me": "methyl"}, "about": "Each species is calculated as one uncharged molecule in vacuum, in its lowest form found, whatever its form in a real solid, liquid or vapour. Molecules are chosen to fill series, and some have never been made.", "series": ["Loss of Me from MMe2 as a radical, in the gas", "Loss of X from ZnMeX as a radical, in the gas", "Loss of X from ZnX2 as a radical, in the gas", "Loss of Me from ZnMeZ as a radical, in the gas"], "method": {"program": "The DFT code, in Gaussian basis sets, with all electrons and scalar relativity (X2C).", "structures": "Shapes, conformers and spins were searched with the learned potential OrbMol-v2. The lowest few of each spin were then relaxed in PBE0-D3(BJ), which also gave the harmonic vibrations. That used x2c-TZVPPall on C and H, and the energies' basis on other atoms.", "energies": "Single points on those structures, each with a search for lower electronic states, in x2c-TZVPPall (quadruple zeta from K on) with added diffuse functions, and with no counterpoise correction. Open shells are unrestricted, and so is a singlet where that lowers it. Each species has the spin that is lowest in ωB97M-V, which is the main method. ωB97M(2) is a double hybrid.", "CCSD(T)": "On restricted Hartree–Fock orbitals, in x2c-TZVPPall, plus MP2's change on going to x2c-QZVPPall with added diffuse functions. Hf to Hg instead have cc-pwCVTZ-PP and cc-pwCVQZ-PP, with core potentials. The valence is correlated, with any shells just under it, and the rest is frozen. It isn't extrapolated to a complete basis.", "thermal_terms": "An ideal gas at 1 bar, of rigid rotors with PBE0-D3(BJ)'s unscaled harmonic vibrations. The entropy of modes under about 100 cm⁻¹ is damped by Grimme's formula. Only one conformer counts, so entropies and free energies of floppy molecules are rough. All the methods share these terms, and the spin–orbit shift.", "charges_and_bond_orders": "Intrinsic charges and spin populations come from the DFT code's own form of intrinsic atomic orbitals, and bond orders are Wiberg–Mayer indices in similar orbitals.", "spin_orbit_coupling": "Only degenerate radicals' first-order lowering is counted, from their PBE0 orbitals, or for a free atom from the DFT code's built-in PBE atom."}, "check_against_measurements": "Bonds like this one missed the check: ωB97M-V puts the first bonds of ZnEt2, CdMe2 and HgMe2 15 to 26% over their measured values, and CCSD(T) is high too. On 36 measured main-group bond enthalpies (nearly all to H, halogens or alkyls, and none of them to Ga or In), ωB97M-V is off by a mean of 10 kJ/mol (3.1%), and passes the marks that were set beforehand.", "check_of_the_search": "Of 139 random reactions that were searched again, with 2.5 times the effort and other random starts, 0 of 263 species and 2 of 32 saddles came out over 4 kJ/mol lower. The largest fall in a barrier was 41 kJ/mol (13%). The reaction enthalpies moved by a mean of 0.1 kJ/mol (0.04%). That leaves out 1 whose repeat hadn't ended.", "products_less_reactants": {"enthalpy_at_298_K_kJ_per_mol": {"ωB97M-V": 311.4, "PBE0-D3(BJ)": 298.2, "r²SCAN-D4": 288.7, "ωB97M(2)": 316.0, "CCSD(T)": 319.9}, "agreement": "The 5 values agree on its sign. They span 31 kJ/mol, or 10% of ωB97M-V's.", "its_parts_kJ_per_mol": {"ωB97M-V electronic energy": 324.4, "spin–orbit shift": 0.0, "PBE0-D3(BJ) zero-point energy": -16.8, "heating to 298 K": 3.8}, "PBE0-D3(BJ)_entropy_at_298_K_J_per_mol_K": 145, "ωB97M-V_Gibbs_energy_at_1_bar_kJ_per_mol": {"298 K": 268, "500 K": 237, "700 K": 207}, "D3(BJ)_dispersion's_part_of_PBE0's_value_kJ_per_mol": 3.5}, "the_broken_bond_in_PBE0-D3(BJ)": {"ligand": "Me", "distances_Å": {"Zn–C": 1.926}, "bond_order": 0.55, "relaxed_force_constant_N_per_m": 230, "ligand's_intrinsic_charge_e": -0.59, "ligand's_Bader_charge_e": -0.41, "electronic_energy_to_part_the_unrelaxed_fragments_kJ_per_mol": 352, "their_relaxation_afterwards_kJ_per_mol": {"the rest": -4, "the ligand": -37}}, "ceilings_on_the_rate": {"method": "A rough ceiling, as no path was searched: the equilibrium constant, times the rate at which the two products would rejoin if every collision of hard spheres 5 Å across did so, and at most kT/h. A barrier to rejoining, a change of spin or the need to line up makes the real rate lower, perhaps by powers of ten. It's the forward rate alone, in the high-pressure limit, so a small molecule at a reactor's pressure can be far slower, and a surface far faster. The rates aren't checked against measurements, and an error of 10 kJ/mol changes one 8-fold at 300 °C. The methods share their entropies, whose error can be tenfold too, and isn't in the spread.", "200 °C": {"log10_of_the_rate_per_s": {"ωB97M-V": -16.6, "PBE0-D3(BJ)": -15.2, "r²SCAN-D4": -14.1, "ωB97M(2)": -17.1, "CCSD(T)": -17.6}, "spread_across_methods_in_powers_of_ten": 3.4, "in_ωB97M-V": {"set_by": "the products' parting", "ΔH_kJ_per_mol": 311, "log10_of_the_prefactor_of_exp(−ΔH/RT)_per_s": 17.7}}, "300 °C": {"log10_of_the_rate_per_s": {"ωB97M-V": -10.6, "PBE0-D3(BJ)": -9.4, "r²SCAN-D4": -8.5, "ωB97M(2)": -11.0, "CCSD(T)": -11.4}, "spread_across_methods_in_powers_of_ten": 2.8, "in_ωB97M-V": {"set_by": "the products' parting", "ΔH_kJ_per_mol": 311, "log10_of_the_prefactor_of_exp(−ΔH/RT)_per_s": 17.7}}, "400 °C": {"log10_of_the_rate_per_s": {"ωB97M-V": -6.4, "PBE0-D3(BJ)": -5.4, "r²SCAN-D4": -4.6, "ωB97M(2)": -6.8, "CCSD(T)": -7.1}, "spread_across_methods_in_powers_of_ten": 2.4, "in_ωB97M-V": {"set_by": "the products' parting", "ΔH_kJ_per_mol": 310, "log10_of_the_prefactor_of_exp(−ΔH/RT)_per_s": 17.7}}}, "species": [{"species": "ZnMe2", "name": "dimethylzinc", "formula": "C2H6Zn", "spin": "singlet", "starts_relaxed": {"by the learned potential": 16, "by DFT, until clearly higher": 1}, "in_PBE0-D3(BJ)": {"bonds_to_the_centre": [{"ligand": "Me", "count": 2, "distances_Å": {"Zn–C": 1.926}, "bond_order": 0.55, "relaxed_force_constant_N_per_m": 230, "ligand's_intrinsic_charge_e": -0.59}], "angles_degrees": {"C–Zn–C": [180]}, "centre's_charge_e": {"intrinsic": 1.17, "Bader": 0.82}, "dipole_moment_D": 0.0, "highest_filled_level_eV": -7.19, "orbital_gap_eV": 6.86, "zero_point_energy_kJ_per_mol": 184.7, "entropy_at_298_K_J_per_mol_K": 304, "strongest_harmonic_infrared_bands_[cm⁻¹,km/mol]": [[620, 48], [718, 102], [1207, 9], [3038, 32], [3121, 50]], "atoms_Å": "Zn 0.000 0.000 0.000; C 0.203 0.789 -1.746; H 0.843 1.673 -1.708; H 0.653 0.083 -2.448; H -0.763 1.095 -2.156; C -0.202 -0.788 1.746; H -1.200 -0.601 2.151; H -0.056 -1.871 1.712; H 0.525 -0.378 2.451"}}, {"species": "ZnMe", "name": "methylzinc", "formula": "CH3Zn", "spin": "doublet", "⟨S²⟩_in_ωB97M-V": 0.756, "starts_relaxed": {"by the learned potential": 16, "by DFT, until clearly higher": 3}, "in_PBE0-D3(BJ)": {"bonds_to_the_centre": [{"ligand": "Me", "count": 1, "distances_Å": {"Zn–C": 2.005}, "bond_order": 0.64, "relaxed_force_constant_N_per_m": 138, "ligand's_intrinsic_charge_e": -0.57}], "centre's_charge_e": {"intrinsic": 0.57, "Bader": 0.32}, "centre's_intrinsic_spin_population": 0.57, "dipole_moment_D": 0.25, "highest_filled_level_eV": -5.12, "orbital_gap_eV": 2.98, "zero_point_energy_kJ_per_mol": 89.6, "entropy_at_298_K_J_per_mol_K": 254, "strongest_harmonic_infrared_bands_[cm⁻¹,km/mol]": [[452, 9], [1099, 5], [1432, 8], [3048, 14], [3156, 14]], "atoms_Å": "Zn 0.000 0.000 0.000; C -0.576 1.167 -1.526; H -1.552 1.592 -1.293; H -0.636 0.559 -2.429; H 0.159 1.962 -1.656"}}, {"species": "Me", "name": "methyl radical", "formula": "CH3", "smiles": "[CH3]", "spin": "doublet", "⟨S²⟩_in_ωB97M-V": 0.753}], "run_times": ["search over shapes, conformers and spins, with the learned potential OrbMol-v2, 3 runs (4 to 9 atoms): 14 to 28 s each on 4 vCPUs (AMD EPYC).", "PBE0-D3(BJ) relaxations and vibrations, in the DFT code, 3 runs (4 to 9 atoms): 14 to 45 s each on 4 vCPUs (AMD EPYC, Intel Xeon).", "single points in four functionals, with PBE0's charges and bond orders, in the DFT code, 3 runs (4 to 9 atoms): 15 to 32 s each on 4 vCPUs (AMD EPYC).", "CCSD(T) in a triple-zeta basis, and MP2 in a quadruple-zeta one, in the DFT code (9 atoms): 18 s on 8 vCPUs (AMD EPYC).", "CCSD(T) in a triple-zeta basis, and MP2 in a quadruple-zeta one, in the DFT code, 2 runs (4 to 5 atoms): 4 to 20 s each on 4 vCPUs (AMD EPYC).", "PBE0-D3(BJ) single points of the two unrelaxed fragments, in the DFT code (5 atoms): 3 s on 4 vCPUs (AMD EPYC)."]}